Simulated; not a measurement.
{"formula": "GaAl7N8", "space_group": "Cm", "property": "a dopant's or impurity's charge states, levels and formation energy", "of": {"defect": "Mg on Al's site", "site": ["Al", "2a", 0.5827, 0, 0.666]}, "series": ["Guests on Al's site in GaAl7N8 (Cm)", "Mg on Al's site in different crystals"], "results": {"r²SCAN": {"method": {"name": "r²SCAN supercell at one k-point, searched from several starting structures in PBEsol, corrected for its size, and set against HSE06's band edges, with the energies of the states that are stable or nearly so from a larger supercell of 128 atoms", "program": "VASP 6.6.1 for the supercells and the alignment of the band edges, and our DFT code for the host's permittivities, gap in HSE06 and competing phases, with our own scripts for the search, the relaxations and the size correction", "known_error": "As it's run here, 23 levels of single acceptors were 0.20 eV from measured ones on average, or 48% of their mean depth, and mostly too deep. It gave no value for 1 more, which may be the harder ones. The tests of the method as it's run here weren't blind: the calculation, and our rules for which values count, were refined after results on those cases had been seen, though nothing was fitted to them. With earlier builds and no larger supercell, a blind test missed our pass mark on 15 acceptors, whose depths were 0.20 eV from measured ones on average (75% of the mean depth), and mostly too large. Localised holes have come out as much as 0.8 eV too deep, which for Zn in Ga₂O₃ was 108% of the measured depth. Formation energies were checked only for 8 interstitial 3d metals in Si, and were 0.43 eV (16%) from measured ones on average, and mostly too low.", "formation_energies": "They are VASP's, all raised by 0.02 eV, which is our DFT code's difference from it on single points at a charge of −1, each with its own elements. That is because VASP's PAW files here are lighter."}, "values": {"host_band_gap_in_HSE06_eV": 5.23, "stable_charges": [0, -1], "further_charges_may_be_stable": true, "transition_levels": [{"charges": "0/-1", "rests_on": "the carrier's orbital in the distorted cell without it, which avoids self-interaction", "above_valence_band_eV": 0.99, "below_conduction_band_eV": 4.24, "kind": "hole localised at the defect"}], "formation_energy_with_fermi_level_at_valence_band_top_eV": {"0": 2.14, "-1": 3.13}, "formation_energy_with_fermi_level_in_mid_gap_eV": 0.52, "growth_for_these_energies": {"favours_the_defect": "most", "chemical_potentials_from_elements_at_0_K_eV": {"Mg": -0.85, "Al": -2.23}, "in_equilibrium_with": ["N₂ gas at 1000 K and 1 bar", "solid Mg₃N₂ from the Materials Project", "solid AlN from the Materials Project"]}, "unpaired_electrons": {"0": 1, "-1": 0}}, "bader_charges": {"method": "Bader's partition of r²SCAN's density in our DFT code, on VASP's structures and spins, in units of e. They are usually much smaller than formal charges.", "by_the_cell's_charge": {"−1": {"guest": 1.69, "atom_that_it_replaces": 2.5, "nearest_neighbours": [{"element": "N", "count": 4, "mean_charge": -2.43, "in_the_perfect_crystal": -2.45}]}}}, "second_code": {"method": "Our DFT code repeated the stable states in r²SCAN as single points on VASP's structures and spins, with its own PAW files and its own energies of the elements. It then searched each for a lower electronic state, with the spin free and the atoms held. The structures, the band edges, any change in a larger supercell and any hydrogen-like estimate are taken from the first calculation, so those aren't checked. For a localised carrier only the closed shell at its structure was repeated, since its energy is taken from that.", "levels_above_valence_band": {"(0/−1)": {"VASP_eV": 0.99, "dft_eV": 0.99, "difference_as_percent_of_the_gap": 0.0}}, "formation_energy_from_the_elements_in_mid_gap": {"VASP_eV": 1.88, "dft_eV": 1.9, "difference_as_percent": 1.1}, "search_by_charge": {"−1": "It found no state more than 0.05 eV lower."}}}, "HSE06": {"method": {"name": "HSE06 supercell at one k-point, with the atoms relaxed from where r²SCAN left them after a search in PBEsol, and from its own state with a further hole, and corrected for its size, with r²SCAN's changes of energy in a larger supercell of 128 atoms", "program": "Our DFT code, after the semilocal runs in VASP 6.6.1, with our own scripts for the search, the relaxations and the size correction", "known_error": "As it's run here, 22 levels of single acceptors were 0.12 eV from measured ones on average, or 29% of their mean depth. It gave no value for 2 more, which may be the harder ones. The tests of the method as it's run here weren't blind: the calculation, and our rules for which values count, were refined after results on those cases had been seen, though nothing was fitted to them. It usually binds a localised hole less deeply than the study in r²SCAN does."}, "values": {"host_band_gap_eV": 5.23, "stable_charges": [0, -1], "further_charges_may_be_stable": true, "transition_levels": [{"charges": "0/-1", "above_valence_band_eV": 0.61, "below_conduction_band_eV": 4.62}], "capture_of_a_carrier": {"charge_before": 0, "captures": "electron", "zero_phonon_line_eV": 4.62, "relaxation_energy_eV": 0.75, "mean_phonon_energy_meV": 75, "huang_rhys_factor": 10.0, "classical_barrier_to_nonradiative_capture_eV": 4.96, "emission_peak_if_radiative_eV": 3.86, "emission_width_at_300_K_eV": 0.59}}}, "DD-RSH-CAM": {"method": {"name": "DD-RSH-CAM supercell at one k-point, with the atoms relaxed from where r²SCAN left them after a search in PBEsol, and from its own state with a further hole, and corrected for its size, with r²SCAN's changes of energy in a larger supercell of 128 atoms", "program": "Our DFT code, after the semilocal runs in VASP 6.6.1, with our own scripts for the search, the relaxations and the size correction", "known_error": "As it's run here, 20 levels of single acceptors were 0.53 eV from measured ones on average, or 122% of their mean depth, and mostly too deep. We count that as a miss. It gave no value for 4 more, which may be the harder ones. The tests of the method as it's run here weren't blind: the calculation, and our rules for which values count, were refined after results on those cases had been seen, though nothing was fitted to them. Localised holes have come out over 1 eV too deep, which for Li in MgO is over 150% of the measured depth."}, "values": {"host_band_gap_eV": 5.99, "stable_charges": [1, 0, -1], "further_charges_may_be_stable": true, "transition_levels": [{"charges": "+1/0", "above_valence_band_eV": 0.46, "below_conduction_band_eV": 5.53}, {"charges": "0/-1", "above_valence_band_eV": 1.23, "below_conduction_band_eV": 4.76}], "capture_of_a_carrier": {"charge_before": 0, "captures": "electron", "zero_phonon_line_eV": 4.76, "relaxation_energy_eV": 0.87, "mean_phonon_energy_meV": 74, "huang_rhys_factor": 11.8, "classical_barrier_to_nonradiative_capture_eV": 4.32, "emission_peak_if_radiative_eV": 3.88, "emission_width_at_300_K_eV": 0.63}}}}, "agreement": "The functionals r²SCAN, HSE06 and DD-RSH-CAM agree that this defect can turn negative (an acceptor level), but not on whether it can also turn positive (a donor level): in r²SCAN and HSE06 it is stable at a charge of 0 and −1; in DD-RSH-CAM at +1, 0 and −1. A level counts here however deep it is, and needn't dope the crystal. Further charges may be stable in each. The one level that can be compared is (0/−1): r²SCAN, HSE06 and DD-RSH-CAM put it 19%, 12% and 21% of the way up their gaps, and differ by 9% of the gap. These results aren't independent: the hybrids start from r²SCAN's structures and spins, from each other's, or from their own with a further hole, and try no other charge, and r²SCAN takes HSE06's band edges.", "formation_energy_from_the_elements_in_mid_gap": {"about": "The guest comes from its element at 0 K, and any atom that it replaces returns to its own, so no compound limits their chemical potentials. The Fermi level is in the middle of HSE06's gap, and each method has its own lowest charge there. The elements have r²SCAN's structures and magnetic orders in each method, but for weak moments and moves worth under 0.05 eV, and any change that r²SCAN found in a larger supercell is added in each, unless the notes on HSE06 say otherwise. Unless it's noted otherwise, the r²SCAN and rev-vdW-DF2 values are VASP's, shifted by our DFT code's difference from it on single points in r²SCAN. The HSE06 value comes from the same code and supercells as its levels, with no dispersion forces. The rev-vdW-DF2 value comes from single points in VASP on r²SCAN's structures and spins, at each charge within 0.5 eV of the lowest in r²SCAN. HSE06's and rev-vdW-DF2's formation energies haven't been checked against measurements.", "r²SCAN": {"program": "VASP, shifted towards our DFT code", "charge": -1, "energy_eV": 1.9}, "HSE06": {"program": "our DFT code", "charge": -1, "energy_eV": 1.93, "by_charge_with_fermi_level_at_valence_band_top_eV": {"0": 3.93, "−1": 4.54}}, "rev-vdW-DF2": {"program": "VASP, shifted towards our DFT code", "charge": -1, "energy_eV": 1.84}, "agreement": {"on_the_sign": "they agree", "spread_eV": 0.09, "spread_as_percent_of_the_mean_size": 5}}, "explaining_quantities": {"about": "These are for the first supercell, and the charges that came out stable, except those whose energy is only an estimate. Each functional relaxes from the last one's structure, and stops once it's predicted to gain under 8 meV more (16 in r²SCAN, after its first step), so distances may be a few hundredths of an Å off its own minimum, or still the last one's. One k-point can split bonds that should be equal, by as much as 6% for a soft centre in a narrow gap, and so a splitting of that size doesn't show a real distortion. A guest's move off its site may be false too. Orbitals are Kohn–Sham ones at the supercell's one k-point, which misses the band edges, and count from that functional's own valence-band top with no correction for the cell's charge, so they aren't transition levels. The nearest atoms needn't all be bonded.", "host_band_edges_on_r²SCAN's_structure_with_the_mean_potentials_aligned": {"r²SCAN": {"valence_band_top_eV": 0.0, "conduction_band_bottom_eV": 4.48}, "HSE06": {"valence_band_top_eV": -0.63, "conduction_band_bottom_eV": 4.59}}, "host_static_permittivity_in_r²SCAN_principal_values": [8.0, 8.0, 9.3], "r²SCAN": {"moments_and_shares": "within VASP's atomic spheres", "nearest_atoms_of_the_replaced_atom_Å": {"N": [1.89, 1.89, 1.89, 1.91]}, "by_charge": {"0": {"nearest_atoms_Å": {"N": [1.99, 1.99, 1.99, 2.19]}, "guest_off_its_site_Å": 0.1, "largest_move_of_a_host_atom_Å": 0.19, "percent_of_the_trapped_carrier_on_the_guest": 3}, "-1": {"no_atom_moved_in_this_functional": true, "nearest_atoms_Å": {"N": [2.02, 2.02, 2.02, 2.05]}, "guest_off_its_site_Å": 0.01, "largest_move_of_a_host_atom_Å": 0.13, "the_cell's_moment_μB": 0, "highest_filled_orbital": {"eV": 0.09, "percent_on_the_guest": 2}, "lowest_empty_orbital": {"eV": 5.48, "percent_on_the_guest": 0}}}}, "HSE06": {"moments_and_shares": "Hirshfeld's and Voronoi's, in our DFT code", "nearest_atoms_of_the_replaced_atom_Å": {"N": [1.89, 1.89, 1.89, 1.91]}, "by_charge": {"0": {"nearest_atoms_Å": {"N": [1.99, 1.99, 1.99, 2.22]}, "guest_off_its_site_Å": 0.11, "largest_move_of_a_host_atom_Å": 0.21, "the_cell's_moment_μB": 1, "moment_on_the_guest_μB": 0.03, "highest_filled_orbital": {"eV": -0.15, "percent_on_the_guest": 0}, "lowest_empty_orbital": {"eV": 0.99, "percent_on_the_guest": 5}}, "-1": {"nearest_atoms_Å": {"N": [2.02, 2.03, 2.03, 2.05]}, "guest_off_its_site_Å": 0.01, "largest_move_of_a_host_atom_Å": 0.14, "the_cell's_moment_μB": 0, "highest_filled_orbital": {"eV": 0.06, "percent_on_the_guest": 2}, "lowest_empty_orbital": {"eV": 6.27, "percent_on_the_guest": 1}}}}, "DD-RSH-CAM": {"moments_and_shares": "Hirshfeld's and Voronoi's, in our DFT code", "nearest_atoms_of_the_replaced_atom_Å": {"N": [1.89, 1.89, 1.89, 1.91]}, "by_charge": {"+1": {"nearest_atoms_Å": {"N": [1.96, 1.97, 2.16, 2.21]}, "guest_off_its_site_Å": 0.11, "largest_move_of_a_host_atom_Å": 0.24, "the_cell's_moment_μB": 2, "moment_on_the_guest_μB": 0.08, "highest_filled_orbital": {"eV": -0.22, "percent_on_the_guest": 2}, "lowest_empty_orbital": {"eV": 1.77, "percent_on_the_guest": 8}}, "0": {"nearest_atoms_Å": {"N": [1.99, 1.99, 1.99, 2.27]}, "guest_off_its_site_Å": 0.14, "largest_move_of_a_host_atom_Å": 0.22, "the_cell's_moment_μB": 1, "moment_on_the_guest_μB": 0.04, "highest_filled_orbital": {"eV": -0.16, "percent_on_the_guest": 0}, "lowest_empty_orbital": {"eV": 2.35, "percent_on_the_guest": 6}}, "-1": {"nearest_atoms_Å": {"N": [2.02, 2.03, 2.03, 2.05]}, "guest_off_its_site_Å": 0.01, "largest_move_of_a_host_atom_Å": 0.14, "the_cell's_moment_μB": 0, "highest_filled_orbital": {"eV": 0.05, "percent_on_the_guest": 2}, "lowest_empty_orbital": {"eV": 7.12, "percent_on_the_guest": 1}}}}}, "structure": {"host": {"relaxed_in": "r²SCAN", "relaxed_by": "our DFT code", "cell": {"a": 10.019, "b": 6.231, "c": 7.364, "beta": 132.87}, "sites": [["Ga", "2a", 0, 0, 0], ["Al", "2a", 0.0854, 0, 0.6667], ["Al", "2a", 0.5012, 0, 0.0005], ["Al", "2a", 0.5827, 0, 0.666], ["Al", "4b", 0.2511, 0.2502, 0.5008], ["Al", "4b", 0.3348, 0.2494, 0.1681], ["N", "2a", 0.3109, 0, 0.0007], ["N", "2a", 0.3929, 0, 0.6667], ["N", "2a", 0.8052, 0, 1], ["N", "2a", 0.8928, 0, 0.6602], ["N", "4b", 0.0613, 0.2506, 0.5008], ["N", "4b", 0.1471, 0.2548, 0.1709]], "starting_structure": "an ordered model of a disordered alloy, made by putting other elements into a structure from the Materials Project or the Crystallography Open Database and relaxing it with the learned potential PET-OMat"}, "defect_in_r²SCAN": {"supercell_vectors_Å": [[-5.009, -6.231, -5.396], [5.009, -6.231, 5.396], [-5.01, -6.231, 5.398]], "the_16_nearest_atoms_from_the_guest_by_charge_Å": {"0": [["N", 0.46, 0.0, 1.94], ["N", 0.54, -1.67, -0.95], ["N", 0.54, 1.67, -0.95], ["N", -2.19, 0.0, 0.02], ["Ga", 2.39, 0.0, 1.82], ["N", 3.01, 0.0, -0.03], ["Al", 2.41, -1.57, -0.9], ["Al", 2.41, 1.57, -0.9], ["Al", -0.08, 1.57, -2.69], ["Al", -0.08, -1.57, -2.69], ["Al", -0.06, 3.13, 0.0], ["Al", -0.06, -3.13, 0.0], ["Al", -0.09, 1.57, 2.74], ["Al", -0.09, -1.57, 2.74], ["Al", -2.6, 1.61, -0.91], ["Al", -2.6, -1.61, -0.91]], "-1": [["N", 0.58, 0.0, 1.93], ["N", 0.65, -1.66, -0.95], ["N", 0.65, 1.66, -0.95], ["N", -2.05, 0.0, 0.01], ["Ga", 2.49, 0.0, 1.81], ["Al", -2.51, 1.55, -0.88], ["Al", -2.51, -1.55, -0.89], ["Al", 2.51, 1.57, -0.9], ["Al", 2.51, -1.57, -0.9], ["Al", -2.51, 0.0, 1.81], ["Al", 0.01, 1.57, -2.68], ["Al", 0.01, -1.57, -2.68], ["Al", 0.03, -3.12, -0.01], ["Al", 0.03, 3.12, -0.01], ["N", 3.14, 0.0, -0.04], ["Al", 0.01, -1.56, 2.73]]}}}, "notes": {"on all the methods": ["Charges from +1 to −1 were calculated, in a supercell of 64 atoms whose images lie 9.6 Å apart. There, at one mean-value k-point, away from Γ, VASP relaxed 54 defect structures with PBEsol, and then, with r²SCAN, the best at each charge that the defect held. A relaxation stops, often at its first step in the second functional, once it is predicted to gain under 4 meV more in the first or 8 meV in the second (16 after its first step), and that gain is counted. One that runs out of steps may have up to 50 meV left. The size correction (after Kumagai and Oba) uses a static permittivity of 8.0 to 9.3 by axis. Of the structures in PBEsol, 4 began from random distortions on the reported site, at a charge of −1. Where PBEsol left other forms near the best there, the lowest few were relaxed in r²SCAN too. That stage found no clearly lower state that is counted. Each of three sites of Al had its own search through the charges. The numbers here are for the site Al3, on which the defect costs least in r²SCAN, to within 0.05 eV, at a charge of 0. Of the five sites that Al has, only three were calculated.", "The levels on the other sites are only for information, and are from r²SCAN's energies in the first supercell, counted from HSE06's valence-band top. On Al5 it costs 0.03 eV more in mid-gap, and has (0/−1) at 0.97 eV. On Al4 it costs 0.08 eV more in mid-gap, and has (0/−1) at 0.98 eV.", "Only the nearest neighbours are listed, so longer bonds may be left out.", "An element's sites are numbered in the order in which the structure lists them.", "Every value leaves out spin–orbit coupling, which in r²SCAN hardly changes the host's gap.", "The host was relaxed with its symmetry kept. On a coarser k-mesh that both codes took, VASP's gap with the supercell's PAW files differs from our DFT code's in HSE06 by −0.008 eV (−0.2%), and in DD-RSH-CAM by −0.045 eV (−0.7%). The conduction-band bottom is set by our DFT code's gap, so depths below it from VASP's cells would change by as much against VASP's own.", "DD-RSH-CAM's share of exact exchange comes from the electronic permittivity in r²SCAN, and wasn't made self-consistent. Fitted to the screening in the random-phase approximation on r²SCAN's bands, its inverse range is 1.44 Å⁻¹.", "The search can still miss a lower structure. In 91 settled defects of a random sample, twelve further random starting structures at each charge that they held lowered the least energy at some Fermi level by over 0.1 eV in 11, in r²SCAN's first supercell. The median of those falls was 0.4 eV (17% of the gap), and the largest 1.9 eV. Counting unstable charges too, 27 of 424 states fell by over 0.1 eV. This record's values include no such further random structures.", "To scale any error here, 0.1 eV is 1.9% of this crystal's gap in HSE06. The tests and other runs of ours that the methods' notes cite mostly used earlier builds of the programs."], "on r²SCAN": ["Aligned by the mean electrostatic potential, HSE06's valence-band top lies 0.63 eV below r²SCAN's, and its conduction-band bottom 0.11 eV above r²SCAN's, whose gap is 4.48 eV with the supercell's settings. Unless it is said below, a deep level stays put while those edges move, so its depth changes by that edge's shift.", "With r²SCAN, VASP also relaxed the states that are stable or nearly so in a larger supercell, of 128 atoms whose images lie 11.8 Å apart, and corrected them likewise. That changed their energies by +0.01 eV at 0 with the hole trapped and +0.02 eV at −1. The results include those changes, while the structures are the first cell's. Any other charge takes the change of the nearest one that was repeated without a trapped carrier. Counting from the valence-band top, the first cell alone gave (0/−1) at 0.98 eV.", "At the level (0/−1) the hole is localised on a single N (one with 3 Al and 1 Mg neighbours). Its energy is taken from the orbital that it empties, in the distorted cell with that orbital filled, since r²SCAN would spread it out, and moves with the valence-band top from r²SCAN to HSE06. It isn't known whether the defect can turn positive, since no starting structure put a second hole into the first one's distortion.", "At a charge of −1, it has 4 N at 2.02 to 2.05 Å, where Al had 4 N at 1.89 Å. At a charge of 0 the defect has the localised hole. 56% of its orbital is on one N. The N's 3 bonds to Al, of 1.85 Å, lengthen by 0.05 Å, and its bond to Mg, of 2.05 Å, lengthens by 0.15 Å.", "These energies put the crystal 2 meV per atom above its competing phases of other formulas, which is within the functional's error, so it is taken as level with them, which narrows the chemical potentials' range or fixes them.", "The following capture's numbers are only for information, and aren't settled, since the carrier is loosely trapped, and in an earlier test in GaN such a one's emission came out 0.8 eV too low, or 23% of its gap. At a charge of 0 the defect can capture an electron from the conduction-band bottom, which frees 4.24 eV. The atoms then move, by 0.9 amu^½ Å in mass-weighted distance, and give 0.70 eV to phonons, so the emission peaks at 3.54 eV. That relaxation includes its change of +0.08 eV from the first supercell to the larger one in r²SCAN. Of the first supercell's 0.62 eV, 0.22 eV is the correction for the cell's size, mostly for the ions' polarisation beyond it. The motion and its forces are only those within the cell. By the forces that set off that motion, the phonons' mean energy is 76 meV, and so the Huang–Rhys factor is 9.2. That makes the band 0.55 eV wide at half its height in the cold, and 0.58 eV at 300 K. The two states' parabolas cross 4.4 eV up, which is the classical barrier to capture without light. Any error in HSE06's gap passes into these energies.", "These further numbers aren't settled. A state at a charge of +1 isn't counted, since some of the charge is in a band. If it is counted, then by r²SCAN's own states, at +1 and −1, without the trapped one, (+1/−1) lies 0.01 eV above the valence-band top. A carrier in a wide orbital is counted from its band edge there, and moves with it from r²SCAN to HSE06. The energy of so spread a hole depends on the cell. At its one k-point, the perfect crystal's highest filled level lies 0.11 eV below the valence-band top.", "N₂ is taken as no richer than at 1000 K and 1 bar, and all else is at 0 K. With the Fermi level less than 2.10 eV below the conduction-band bottom its energy is below zero, so it would form until it had pushed the Fermi level back.", "In GaN, two holes that spread as far over their neighbours as this one still came out about 0.2 eV too deep, or 6% of its gap, in the larger supercell. HSE06 often makes so wide a gap too narrow, by a few tenths of an eV or, in the widest, by over 2 eV, so levels may lie further from one edge or both than is given, and one just inside the true gap may be missed. The edges' error also passes into the formation energies of charged states, and of those with a shallow or localised carrier.", "The chemical potentials rest on energies at 0 K in r²SCAN, by our DFT code, of the elements, the host and any competing phases, each relaxed within its symmetry and searched for lower magnetic states in small cells. Those phases were picked from lists of known and predicted crystals by earlier calculations and learned potentials' estimates, so one may have been missed. Unmeasured cells that seem to be only the host with a little of the guest weren't counted."], "on HSE06": ["Our DFT code then relaxed the perfect cell and three of the defect's structures in HSE06, on the same lattice. The perfect cell's atoms moved by up to 0.01 Å, which gained 0.01 eV, and the defect's structures were given the same moves beforehand. The valence-band top and the gap of 5.23 eV are HSE06's by our DFT code for the crystal's own cell, whose atoms were relaxed likewise, but on a k-mesh and with its symmetry kept. That hardly changed the gap.", "At each structure's end our DFT code searched for a lower electronic state, with the net spin free. The atoms were held in that search, so it can miss a state that is lower only once they have moved. For the states that count it found none more than 0.03 eV lower.", "At a charge of +1 the defect was also relaxed from this hybrid's state at a charge of 0, with a further hole put on another N nearby, which gave no clearly lower state with that hole trapped.", "With r²SCAN, VASP also relaxed the states that are stable or nearly so in a larger supercell, of 128 atoms whose images lie 11.8 Å apart, and corrected them likewise. That changed their energies by +0.01 eV at 0 and +0.02 eV at −1. HSE06 wasn't run in that cell, and its energies at those charges are given the same changes. Any other charge takes the change of the nearest one that was repeated without a trapped carrier. Where its own hole is spread and not trapped, that state takes the change of the one without it.", "As the Fermi level rises through the gap, the defect's charge goes from 0 to −1. (0/−1) lies 0.61 eV above the valence-band top and 4.62 eV below the conduction-band bottom. No positive state was found to be stable in the gap.", "Counting from the valence-band top, the study from r²SCAN's energies, in the same gap, has (0/−1) at 0.99 eV. That study's energy at a charge of 0 isn't plain r²SCAN's, whose self-interaction tends to spread a carrier. The trapped hole's energy is taken from its orbital, as calculated in the same structure without that carrier.", "At a charge of −1, it has 4 N at 2.02 to 2.05 Å, where Al had 4 N at 1.90 Å. At a charge of 0, with one unpaired electron and 55% of the atoms' spin on one N, it has 4 N at 1.99 to 2.22 Å, where Al had 4 N at 1.90 Å.", "The defect's own relaxation in HSE06 gained 0.02 eV at 0 and 0.00 eV at −1. With self-interaction taken out, the study in r²SCAN traps a hole 0.99 eV from the valence-band top, at a charge of 0. Methods can differ by half an eV or more on such a carrier, even on one structure.", "At a charge of 0 the defect can capture an electron from the conduction-band bottom, which frees 4.62 eV. The atoms then move, by 1.0 amu^½ Å in mass-weighted distance, and give 0.75 eV to phonons, so the emission peaks at 3.86 eV. That relaxation includes its change of +0.08 eV from the first supercell to the larger one in r²SCAN. Of the first supercell's 0.67 eV, 0.21 eV is the correction for the cell's size, mostly for the ions' polarisation beyond it. The motion and its forces are only those within the cell. By the forces that set off that motion, the phonons' mean energy is 75 meV, and so the Huang–Rhys factor is 10. That makes the band 0.56 eV wide at half its height in the cold, and 0.59 eV at 300 K. The two states' parabolas cross 5.0 eV up, which is the classical barrier to capture without light. Any error in HSE06's gap passes into these energies. Stiff modes rule the phonons' mean energy, so the Huang–Rhys factor is a lower bound. This hybrid's light, as it's calculated here, wasn't checked against measurement.", "HSE06 often makes so wide a gap too narrow, by a few tenths of an eV or, in the widest, by over 2 eV, so levels may lie further from one edge or both than is given, and one just inside the true gap may be missed.", "The search can miss holes that are trapped on separate anions, and the hybrid was given a further start for them only where its notes say so, on one choice of atoms. So a state with several holes may lie lower than any here, by some tenths of an eV or more, which would move or add levels on the valence band's side."], "on DD-RSH-CAM": ["Our DFT code then relaxed the perfect cell and three of the defect's structures in DD-RSH-CAM, on the same lattice. The perfect cell's atoms moved by up to 0.01 Å, which gained 0.00 eV, and the defect's structures were given the same moves beforehand. The valence-band top and the gap of 5.99 eV are DD-RSH-CAM's by our DFT code for the crystal's own cell, whose atoms were relaxed likewise, but on a k-mesh and with its symmetry kept. That hardly changed the gap. DD-RSH-CAM's share of exact exchange falls from 100% at short range to 23% at long range, which is the inverse of the crystal's electronic permittivity, and is half way between at 0.3 Å.", "At each structure's end our DFT code searched for a lower electronic state, with the net spin free. The atoms were held in that search, so it can miss a state that is lower only once they have moved. For the states that count it found none more than 0.03 eV lower.", "At a charge of +1 the defect was also relaxed from this hybrid's state at a charge of 0, with a further hole put on another N nearby, which gave the state that counts, whose gain on relaxing is from there. It takes the larger supercell's change at 0, whatever is said of its own charge.", "With r²SCAN, VASP also relaxed the states that are stable or nearly so in a larger supercell, of 128 atoms whose images lie 11.8 Å apart, and corrected them likewise. That changed their energies by +0.01 eV at 0 and +0.02 eV at −1. DD-RSH-CAM wasn't run in that cell, and its energies at those charges are given the same changes. Any other charge takes the change of the nearest one that was repeated without a trapped carrier. Where its own hole is spread and not trapped, that state takes the change of the one without it.", "As the Fermi level rises through the gap, the defect's charge goes from +1 to 0, then −1. (+1/0) lies 0.46 eV above the valence-band top and 5.53 eV below the conduction-band bottom. (0/−1) lies 1.23 eV above the valence-band top and 4.76 eV below the conduction-band bottom.", "Counting from the valence-band top, the study from r²SCAN's energies, in HSE06's gap of 5.2 eV, has (0/−1) at 0.99 eV. That puts (0/−1) 4.24 eV below HSE06's conduction-band bottom. That study's energy at a charge of 0 isn't plain r²SCAN's, whose self-interaction tends to spread a carrier. The trapped hole's energy is taken from its orbital, as calculated in the same structure without that carrier.", "At a charge of −1, it has 4 N at 2.02 to 2.05 Å, where Al had 4 N at 1.90 Å. At a charge of 0, with one unpaired electron and 64% of the atoms' spin on one N, it has 4 N at 1.99 to 2.27 Å, where Al had 4 N at 1.90 Å. At a charge of +1, with two unpaired electrons and 63% of the atoms' spin on two N, it has 4 N at 1.96 to 2.21 Å, where Al had 4 N at 1.90 Å.", "The defect's own relaxation in DD-RSH-CAM gained 0.34 eV at +1, 0.04 eV at 0 and 0.01 eV at −1. With self-interaction taken out, the study in r²SCAN traps a hole 0.99 eV from the valence-band top, at a charge of 0. Methods can differ by half an eV or more on such a carrier, even on one structure.", "At a charge of 0 the defect can capture an electron from the conduction-band bottom, which frees 4.76 eV. The atoms then move, by 1.2 amu^½ Å in mass-weighted distance, and give 0.87 eV to phonons, so the emission peaks at 3.88 eV. Of that relaxation, 0.22 eV is the correction for the cell's size, mostly for the ions' polarisation beyond it. The motion and its forces are only those within the cell. By the forces that set off that motion, the phonons' mean energy is 74 meV, and so the Huang–Rhys factor is 12. That makes the band 0.60 eV wide at half its height in the cold, and 0.63 eV at 300 K. The two states' parabolas cross 4.3 eV up, which is the classical barrier to capture without light. Any error in DD-RSH-CAM's gap passes into these energies. Stiff modes rule the phonons' mean energy, so the Huang–Rhys factor is a lower bound. This hybrid's light, as it's calculated here, wasn't checked against measurement.", "The search can miss holes that are trapped on separate anions, and the hybrid was given a further start for them only where its notes say so, on one choice of atoms. So a state with several holes may lie lower than any here, by some tenths of an eV or more, which would move or add levels on the valence band's side.", "A further hole began with its spin parallel to the others. "]}, "run_times": ["HSE06 single point, with a search for lower states, in our DFT code, 2 runs (64 atoms): 99 to 151 s each on 8 vCPUs (AMD EPYC, Intel Xeon).", "HSE06 relaxation, with a search for lower states, in our DFT code, 4 runs (64 atoms): 53 to 524 s each on 8 vCPUs (AMD EPYC).", "HSE06 band edges of the host in our DFT code (16 atoms): 16 s on 16 vCPUs (AMD EPYC).", "HSE06 relaxation of the host's own cell in our DFT code (16 atoms): 155 s on 8 vCPUs (Intel Xeon).", "HSE06 band edges of the host in our DFT code (16 atoms): 84 s on 8 vCPUs (Intel Xeon).", "DD-RSH-CAM single point, with a search for lower states, in our DFT code, 2 runs (64 atoms): 82 to 124 s each on 8 vCPUs (AMD EPYC, Intel Xeon).", "DD-RSH-CAM relaxation, with a search for lower states, in our DFT code, 4 runs (64 atoms): 70 to 685 s each on 8 vCPUs (AMD EPYC).", "DD-RSH-CAM band edges of the host in our DFT code (16 atoms): 28 s on 16 vCPUs (AMD EPYC).", "DD-RSH-CAM relaxation of the host's own cell in our DFT code (16 atoms): 94 s on 8 vCPUs (AMD EPYC).", "DD-RSH-CAM band edges of the host in our DFT code (16 atoms): 79 s on 8 vCPUs (AMD EPYC).", "HSE06 single point of a reference in our DFT code, 2 runs (1 to 2 atoms): 12 to 24 s each on 8 vCPUs (AMD EPYC).", "r²SCAN single point, with a search for lower states, in our DFT code, 3 runs (64 atoms): 20 to 41 s each on 8 vCPUs (AMD EPYC, Intel Xeon).", "r²SCAN single point of a reference in our DFT code, 2 runs (1 to 2 atoms): 3 s each on 8 vCPUs (AMD EPYC)."]}